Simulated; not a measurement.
{"formula": "SrEuMgWO6", "space_group": "F-43m", "property": "relaxed structure and formation energy", "method": {"name": "r²SCAN", "program": "dft", "known_error": "On oxides and halides in our tests, it missed measured formation enthalpies by 0.07 eV per atom and volumes by 1% on average. Its competing phases and elements may have used any of our builds. Put on one zero, their energies agreed within 0.13 meV per atom in nine of ten, but about one magnetic run in fifty ended in another state."}, "notes": ["A learned potential took the relaxation's first steps, and DFT finished it. No distortion of lower symmetry was looked for, except any that an order of spins or orbitals brings, so the crystal may be unstable against one.", "The values with spin–orbit coupling rest on a further run, with no atom moved and the spins started along c. All the others leave it out.", "The hull is built from a list of measured and predicted phases of these elements, in the same method. Most of those were relaxed by a learned potential and then loosely by DFT, which in a few left the potential's cell as it was.", "In our tests the cohesive energies of 22 transition metals missed by 0.4 eV per atom on average, and a compound carries its elements' errors in proportion.", "Our list of phases has no other structure of this formula, so none was compared.", "The relaxed crystal is itself among the listed phases, one from the Materials Project.", "r²SCAN can make the volume of a compound of divalent Eu 5% too small.", "Its two gaps alone don't show whether spin–orbit coupling has inverted the bands.", "With spin–orbit coupling a gap in r²SCAN is usually too narrow, unless the bands are inverted, so it needn't be nearer the real one than the gap without.", "r²SCAN can choose the wrong magnetic order, or give one to a crystal that really has none."], "structure": {"cell": {"a": 7.896}, "sites": [["Sr", "4a", 0, 0, 0], ["Eu", "4b", 0.5, 0.5, 0.5], ["Mg", "4c", 0.25, 0.25, 0.25], ["W", "4d", 0.75, 0.75, 0.75], ["O", "24g", 0.5072, 0.25, 0.25]], "relaxed_in": "r²SCAN", "before_relaxation": {"source": "a calculated one from the Materials Project", "space_group": "F-43m", "cell": {"a": 8.016}, "sites": [["Sr", "4a", 0, 0, 0], ["Eu", "4b", 0.5, 0.5, 0.5], ["Mg", "4c", 0.25, 0.25, 0.25], ["W", "4d", 0.75, 0.75, 0.75], ["O", "24g", 0.5064, 0.25, 0.25]]}}, "values": {"formation_energy_eV_per_atom": -2.997, "energy_above_hull_meV_per_atom": 16, "cohesive_energy_eV_per_atom": 6.07, "band_gap_eV": 0.39, "gap_is_direct": true, "least_direct_gap_eV": 0.39, "density_g_per_cm3": 7.34, "volume_Å3_per_atom": 12.31, "magnetic_order": "ferromagnetic", "kind_of_order_is_decided_in_this_method": true, "net_moment_μB_per_formula_unit": 7.0, "formation_energy_with_spin_orbit_eV_per_atom": -2.991, "band_gap_with_spin_orbit_eV": 0.11, "dimensions_of_bonding": 3, "is_polar": false, "nearest_neighbours_Å": {"W–O": 1.92, "Mg–O": 2.03, "Eu–O": 2.79, "Sr–O": 2.79}, "neighbours": {"Sr": "12 O at 2.79 Å [SrO₁₂ cuboctahedron]", "Eu": "12 O at 2.79 Å [EuO₁₂ cuboctahedron]", "Mg": "6 O at 2.03 Å [MgO₆ octahedron]", "W": "6 O at 1.92 Å [WO₆ octahedron]", "O": "1 W at 1.92 Å, 1 Mg at 2.03 Å, 2 Eu at 2.79 Å and 2 Sr at 2.79 Å"}, "shortest_distances_of_other_pairs_Å": {"Sr–Mg": 3.42, "Sr–W": 3.42, "Eu–Mg": 3.42, "Eu–W": 3.42, "Sr–Eu": 3.95, "Mg–W": 3.95}, "lowest_mixture_of_other_formulas": [{"formula": "Eu2MgWO6", "space_group": "P2_1/c", "share_of_atoms": 0.5, "formation_energy_eV_per_atom": -3.008, "structure_is_by_analogy": true}, {"formula": "Sr2MgWO6", "space_group": "I4/m", "share_of_atoms": 0.5, "formation_energy_eV_per_atom": -3.019, "structure_is_from": "the Materials Project"}], "energy_above_that_mixture_meV_per_atom": 16}, "notes_on_the_results": {"notes": ["Through its 12 O, Sr shares faces with 6 Eu, 4 Mg and 4 W, and corners with 12 Sr. Through its 12 O, Eu shares faces with 6 Sr, 4 Mg and 4 W, and corners with 12 Eu. Through its 6 O, Mg shares faces with 4 Sr and 4 Eu, and corners with 6 W. Through its 6 O, W shares faces with 4 Sr and 4 Eu, and corners with 6 Mg.", "The formation energy is relative to fcc Sr (ferromagnetic in r²SCAN, unlike the real metal; the moments lower that metal by about 8 meV per Sr atom), distorted bcc Eu (antiferromagnetic in r²SCAN), hcp Mg, bcc W and O₂ molecules.", "The band gap is direct, at Γ. Both edges of the gap belong to the majority spin. The valence bands are as high at L, to within 0.01 eV. r²SCAN puts europium's filled 4f states too high, so the real gap may be much wider than r²SCAN's."]}, "run_times": {"relaxation_and_ground_state": ["r²SCAN single point, 7 runs (spin-polarised): from 11 s (10 atoms, 256 k-points, light settings) to 45 s (20 atoms, 108 k-points, light settings) on 4 vCPUs (Intel Xeon), summing to 2.5 min.", "r²SCAN single point, 3 runs (spin-polarised): from 10 s (20 atoms, 256 k-points) to 2.1 min (40 atoms, 128 k-points) on 16 vCPUs, summing to 3.1 min.", "r²SCAN relaxation (10 atoms, 5×5×5 k-mesh, spin-polarised, 5 steps): 22 s on 4 vCPUs (AMD EPYC).", "r²SCAN single point with band energies, 3 runs (10 atoms, spin-polarised): from 16 s (5×5×5 k-mesh, bands at 10 k-points) to 37 s (8×8×8 k-mesh, bands at 45 k-points) on 4 vCPUs (Intel Xeon), summing to 83 s.", "r²SCAN+SOC single point with band energies (10 atoms, 5×5×5 k-mesh, bands at 10 k-points): 44 s on 4 vCPUs (Intel Xeon).", "r²SCAN+SOC single point with band energies (10 atoms, 5×5×5 k-mesh, with a search for the band edges over many further k-points): 19 s on 16 vCPUs (Intel Xeon).", "Together these used 74 vCPU-minutes."]}}